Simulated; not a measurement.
{"formula": "BaSr3Cu2", "space_group": "C2/m", "property": "relaxed structure and formation energy", "method": {"name": "r²SCAN+rVV10", "program": "dft", "known_error": "On crystals of molecules or chains in our tests, it missed measured formation enthalpies by 0.07 eV per atom and volumes by 3% on average. Its competing phases and elements may have used any of our builds. Put on one zero, their energies agreed within 0.13 meV per atom in nine of ten, but about one magnetic run in fifty ended in another state."}, "notes": ["A learned potential took the relaxation's first steps, and DFT finished it. No distortion of lower symmetry was looked for, except any that an order of spins or orbitals brings, so the crystal may be unstable against one.", "The hull is built from a list of measured and predicted phases of these elements, in the same method. Most of those were relaxed by a learned potential and then loosely by DFT, which in a few left the potential's cell as it was.", "In our tests the cohesive energies of 22 transition metals missed by 0.4 eV per atom on average, and a compound carries its elements' errors in proportion.", "The states at the Fermi level are averaged over about 0.1 eV.", "A label such as Sr1 counts that element's sites, in the structure's order.", "The formation energy is relative to bcc Ba, fcc Sr (ferromagnetic in r²SCAN+rVV10, unlike the real metal; the moments lower that metal by about 8 meV per Sr atom) and fcc Cu.", "Our list of phases has no other structure of this formula, so none was compared.", "r²SCAN+rVV10 can give a metal moments that are too large, or that the real one lacks, and can choose the wrong order."], "caution": "Some of these results are doubtful; see the notes after them.", "values": {"formation_energy_eV_per_atom": -0.014, "energy_above_hull_meV_per_atom": 25, "cohesive_energy_eV_per_atom": 2.73, "band_gap_eV": 0.0, "states_at_fermi_level_per_eV_per_atom": 0.65, "unenhanced_sommerfeld_coefficient_mJ_per_K2_per_mol_of_atoms": 1.53, "density_g_per_cm3": 3.71, "volume_Å3_per_atom": 39.37, "magnetic_order": "ferromagnetic", "kind_of_order_is_decided_in_this_method": false, "net_moment_μB_per_formula_unit": 0.3, "dimensions_of_bonding": 1, "is_polar": false, "nearest_neighbours_Å": {"Cu–Cu": 2.46, "Sr–Cu": 3.08, "Ba–Cu": 3.19}, "neighbours": {"Ba": "3 Cu (1 at 3.19 and 2 at 3.29 Å)", "Sr1": "3 Cu (1 at 3.14 and 2 at 3.25 Å)", "Sr2": "3 Cu (1 at 3.08 and 2 at 3.22 Å)", "Sr3": "3 Cu (1 at 3.15 and 2 at 3.24 Å)", "Cu1": "2 Cu at 2.46 Å (125° apart) and 6 Sr at 3.08 to 3.25 Å", "Cu2": "2 Cu at 2.46 Å (125° apart), 3 Sr (1 at 3.15 and 2 at 3.24 Å) and 3 Ba (1 at 3.19 and 2 at 3.29 Å)"}, "lowest_mixture_of_other_formulas": [{"formula": "SrCu", "space_group": "P6_3/mmc", "share_of_atoms": 0.667, "formation_energy_eV_per_atom": -0.051, "structure_is_from": "the Materials Project"}, {"formula": "Ba13Sr2", "space_group": "P-1", "share_of_atoms": 0.183, "formation_energy_eV_per_atom": -0.021, "structure_is_from": "Alexandria"}, {"formula": "BaSr17", "space_group": "C2/m", "share_of_atoms": 0.151, "formation_energy_eV_per_atom": -0.011, "structure_is_by_analogy": true}], "energy_above_that_mixture_meV_per_atom": 25}, "structure": {"cell": {"a": 19.056, "b": 4.367, "c": 13.997, "beta": 125.8}, "sites": [["Ba", "4i", 0.1581, 0, 0.2546], ["Sr", "4i", 0.1566, 0, 0.7598], ["Sr", "4i", 0.4112, 0, 0.0569], ["Sr", "4i", 0.413, 0, 0.5526], ["Cu", "4i", 0.2388, 0, 0.03], ["Cu", "4i", 0.238, 0, 0.5288]], "relaxed_in": "r²SCAN+rVV10", "before_relaxation": {"source": "a calculated one from the Alexandria database", "space_group": "C2/m", "cell": {"a": 19.028, "b": 4.417, "c": 13.747, "beta": 124.52}, "sites": [["Ba", "4i", 0.1556, 0, 0.2501], ["Sr", "4i", 0.1577, 0, 0.7577], ["Sr", "4i", 0.4109, 0, 0.058], ["Sr", "4i", 0.4118, 0, 0.5525], ["Cu", "4i", 0.2372, 0, 0.0337], ["Cu", "4i", 0.2371, 0, 0.5332]]}}, "notes_on_the_results": {"notes": ["The strongest bonds, judged by their lengths, form chains, and the shortest contact between those is Ba–Cu at 4.23 Å.", "The relaxed crystal is itself among the listed phases, one from Alexandria.", "The magnetic order is undecided, since no order with opposed spins was tried."]}, "run_times": {"relaxation_and_ground_state": ["The learned potential PET-MAD, first guess at the structure, which DFT may not use (12 atoms): 10 s on 4 vCPUs (AMD EPYC).", "r²SCAN+rVV10 single point (12 atoms, 24 k-points, spin-polarised): 39 s on 4 vCPUs (AMD EPYC).", "r²SCAN+rVV10 single point, 3 runs (12 atoms, 81 k-points, light settings): from 8 s to 24 s (spin-polarised) on 16 vCPUs (AMD EPYC), summing to 49 s.", "r²SCAN+rVV10 relaxation, 4 runs (12 atoms): from 19 s (216 k-points, 3 steps) to 83 s (96 k-points, spin-polarised, 6 steps) on 16 vCPUs, summing to 3.0 min.", "r²SCAN+rVV10 single point with band energies (12 atoms, 216 k-points, bands at 156 k-points, spin-polarised): 90 s on 16 vCPUs (AMD EPYC).", "Together these used 89 vCPU-minutes."]}}